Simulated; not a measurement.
{"formula": "Sr2Rh5InB2", "space_group": "P4/mbm", "property": "orbital make-up of the electronic states", "method": {"name": "r²SCAN, with Löwdin's projections of the states", "program": "our DFT code", "known_error": "In our tests on 61 crystals, our DFT code and VASP agreed within 0.05 eV on a centre and 1 point on a share nine times in ten, but another choice of orbitals often changes a share by 10 to 60% of itself, and typically moves a centre by 0.1 eV, or by 0.3 for an early metal's d and 0.7 for a metal's p."}, "notes": ["Our DFT code projects the states on free atoms' orbitals, made orthogonal by Löwdin's method, and our own script averages over energy, so counts and shares are approximate.", "A shell's centre is the mean energy of the middle 80% of its filled states, over all its element's atoms, and its marks are the means around their 10% and 90% points. Its count includes its share of the bonds, so a formally empty shell has one too.", "Energies are from the Fermi level, and states are counted down to −12 eV, or −17 for In 5s, In 5p and B 2p. A shell may have gaps between its marks, so its centre is a mean and needn't be a level. Weight in a distant band can pull a mark far out, and the centre too.", "Densities of states are of both spins, and are converged to about 5%, except beside narrow peaks and in dips. Those at the Fermi level are averaged over about 0.1 eV, so beside a steep edge they take in its tail.", "The rest of the states lies in shells that aren't named, such as most elements' outer s, or in no orbital, as between the atoms. Most metals' empty p shells aren't projected on, so their neighbours' counts and shares take in part of that weight.", "The empty d shell of Sr is projected on for the shares, and not for the counts.", "The d shell of Sr is wide enough to take in part of the neighbours' states, so its weight at the Fermi level can be too high.", "These states are calculated without spin–orbit coupling, which would split In 5p."], "structure": {"cell": {"a": 10.086, "c": 3.057}, "sites": [["Sr", "4g", 0.1788, 0.6788, 0], ["Rh", "2c", 0, 0.5, 0.5], ["Rh", "8j", 0.0686, 0.2329, 0.5], ["In", "2a", 0, 0, 0], ["B", "4g", 0.3808, 0.8808, 0]], "relaxed_in": "r²SCAN", "starting_structure": "a calculated one from the Alexandria database"}, "values": {"filled_shells": {"Rh 4d": {"electrons_per_atom": 8.4, "centre_eV": -2.42, "lower_mark_eV": -4.6, "upper_mark_eV": -1.0}, "In 5s": {"electrons_per_atom": 1.1, "centre_eV": -6.06, "lower_mark_eV": -7.4, "upper_mark_eV": -3.0}, "In 5p": {"electrons_per_atom": 2.3, "centre_eV": -2.69, "lower_mark_eV": -5.8, "upper_mark_eV": -0.6}, "B 2p": {"electrons_per_atom": 2.4, "centre_eV": -3.9, "lower_mark_eV": -5.5, "upper_mark_eV": -1.1}}, "states_at_the_fermi_level_per_eV_per_atom": 0.36, "mean_states_per_eV_per_atom_in_ranges_from_the_fermi_level": {"−1.5 to 0 eV": 0.88, "−0.3 to 0 eV": 0.37, "0 to 0.3 eV": 0.31, "0 to 1.5 eV": 0.32}, "shares_at_the_fermi_level_percent": {"Rh 4d": 58, "B 2p": 11, "In 5p": 10, "Sr 4d": 9, "the rest": 12}, "states_at_the_fermi_level_per_eV_per_atom_of_its_element": {"Sr 4d": 0.16, "Rh 4d": 0.42, "In 5s": 0.012, "In 5p": 0.36, "B 2p": 0.21}}, "ground_state": {"method": "r²SCAN", "program": "our DFT code", "energy_above_hull_meV_per_atom": 63, "magnetic_order": "none"}, "notes_on_the_results": {"notes": ["Within 1.5 eV of the Fermi level the density of states, per eV and atom and averaged over about 0.1 eV, is highest (2.23) at −1.40 eV. It stays above half of that from −2.43 to −1.07 eV, which reaches beyond those 1.5 eV. Within 1.5 eV of the Fermi level it is lowest (0.23) at +0.80 eV."]}, "run_times": {"this_property": ["Our DFT code, r²SCAN single point with density of states, 2 runs (20 atoms, 192 k-points, 1,029-point k-mesh for the density of states): 56 to 77 s each on 16 vCPUs (Intel Xeon).", "Of these, the runs added for the analysis of the shells (methods run: r²SCAN) used 15 vCPU-minutes.", "Of these, the runs added for the analysis of the Fermi level (methods run: r²SCAN) used 21 vCPU-minutes.", "A calculation may also rest on runs that weren't added for it."]}}